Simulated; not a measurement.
{"step": "H2* + F* → HF* + H*", "face": "Mo(111)", "about": "Part of a network of reactions for the thermal atomic layer deposition of Mo on itself. The slab was cut from the crystal at rev-vdW-DF2's lattice (a = 3.149 Å), and is 9.7 Å thick, with its lowest 50% of atoms held. In rev-vdW-DF2 its surface energy is 8% above that of the lowest face that was tried, (110). In rev-vdW-DF2's tests of this slab with Cl, CO and an adatom, a finer k-mesh than the energies' moved an energy of adsorption by up to 0.03 eV (1.5%), a wider cell (where the site was the same) by 0.010 eV (0.6%), and more held layers by 0.06 eV (3.7%), where the percentages are of those energies' mean size.", "method": "Plane-wave PAW DFT in our DFT code. rev-vdW-DF2 made the structures and vibrations, from starts that learned potentials proposed, and r²SCAN+rVV10, optB88-vdW and RPBE are single points on those structures. optB88-vdW is close kin to rev-vdW-DF2, so their agreement shows little, and RPBE has no dispersion, so it binds large fragments too weakly. A star marks what is adsorbed. Each fragment is alone in its cell on a clean face, where a film that grows is crowded and rough. Energies are electronic, with no zero-point energy unless they say so. The slab is Mo84, with its lowest 42 atoms held, in a cell of 1.20 nm² by 25 Å, with a dipole correction. Its k-mesh is 2×2 shifted for structures and 3×3 shifted for energies, which are extrapolated from a Gaussian smearing of 0.2 eV. Each energy had a search for lower electronic states. rev-vdW-DF2's also tested for a magnet, and the other methods have spin only where it found one. Wavenumbers are with the slab held still, so by the reduced mass the stretch of a bond to one of its atoms is too low, by up to about half where that atom is much the lighter. Reactants and products are each at their lowest found, and apart, from runs that aren't among those timed here. For a metal complex that any cycle doses, a whole silane, H2, O2, O3 and N2O, that is only among the forms in which it lands from the gas. Atoms count as bonded within 1.22 times the sum of their covalent radii plus 0.1 Å, and hollows of different stacking aren't told apart.", "search": "The learned potential PET-MAD began 36 scans and 80 guesses with the bonds half made, and refined the lowest, which it also tried at 24 other places. Another learned potential climbed from 32 copies of the lowest tops. DFT tried 2 of the lowest paths, and a lower one may exist. Moves between sites and conformers are taken to be faster than the step. One calculator jumped between all these structures, which is the likely cause of any warning on its trajectory's energy.", "known_errors": ["Against 15 barriers of small molecules on Ru, Rh, Ir and NiAl, derived from measurements (three are those of functionals that match molecular beams, one of them RPBE), the mean absolute error was 0.41 eV (46% of the mean size) in rev-vdW-DF2, 0.50 (55%) in r²SCAN+rVV10, 0.35 (39%) in optB88-vdW and 0.16 (18%) in RPBE. On average rev-vdW-DF2 put the 7 from the gas 0.56 eV (77%) too low, the 5 splittings on the surface 0.29 eV (31%) too low and the 3 recombinations 0.28 eV (22%) too high. In rev-vdW-DF2, 29 differences between them of over 0.2 eV (0.87 on average) were 58% off, and 86% had the right sign. So rev-vdW-DF2 missed our pass mark (0.2 eV and 25%, with differences under 50% off and 85% right in sign). RPBE met it. Trends between faces are barely tested. No measured case had a halogen, a precursor or a large ligand, or was on Mo or a silicide.", "A random 162 steps were searched again on PET-MAD alone, about three times as hard and from another seed. In rev-vdW-DF2 its top was over 0.1 eV lower (about 14% of a typical barrier) in 24, and that much higher in 11. Only 10 of the lower ones were converged saddles that lead to the products, and those were at most 0.5 eV lower.", "As a test of the program alone, VASP made r²SCAN+rVV10 single points on the same structures for 1099 steps of smaller fragments without spin. Its barriers differed from our DFT code's by a mean 0.004 eV (0.6% of their mean size), and by at most 0.03."], "outcome": "On the lowest proposed path DFT couldn't converge this step's saddle, so the barrier is only an estimate, which may be too high or too low. The top is no stationary point: DFT relaxed it with its reacting coordinates held where PET-MAD's path was highest, and with springs on any other bond within the adsorbate that was about to part. ", "reaction_energy_eV": {"rev-vdW-DF2": 0.61, "r²SCAN+rVV10": 0.54, "optB88-vdW": 0.69, "RPBE": 0.65, "range": "0.15 eV, 24% of their mean size (0.15 eV without RPBE)", "signs": "agree"}, "in_rev-vdW-DF2": {"apart": {"H2*": "H to 1 Mo (×2)", "F*": "F to 1 Mo", "HF*": "F to 1 Mo", "H*": "H to 2 Mo"}, "at_the_top": {"bonds_to_the_slab_Å": {"H1–Mo(s)": [1.88, 1.96], "F3–Mo(s)": [2.39]}, "own_bonds_Å": {"H2–F3": 0.97}, "bader_charge_e": -0.58, "bader_charges_e": {"H1": -0.44, "H2": 0.61, "F3": -0.76}, "work_function_eV": {"clean": 4.27, "with_it": 4.38}, "d_band_centre_of_the_bonded_atoms_when_clean_eV": -0.13, "largest_move_of_a_slab_atom_Å": 0.06, "wavenumbers_cm-1": "223i 61 95 170 282 492 977 1300 3076", "structure_Å": "H1 0.00 0.00 1.02; H2 -1.03 2.73 1.52; F3 -1.65 3.23 2.08; Mo(s) -0.60 -0.59 -0.66; Mo(s) 1.06 1.32 0.03; Mo(s) -2.33 4.27 0.04"}}, "run_times": ["a search for a fragment's poses with the learned potential PET-MAD (86 atoms): 162 s on 16 vCPUs (AMD EPYC).", "a search for a step's saddles with the learned potential PET-MAD (87 atoms): 2,525 s on 16 vCPUs (Intel Xeon).", "rev-vdW-DF2 search for a saddle and its ends in our DFT code, with the learned potential PET-MAD choosing the steps, 2 runs (87 atoms): 1,998 to 5,588 s each on 16 vCPUs (AMD EPYC, Intel Xeon).", "rev-vdW-DF2 relaxation of a slab in our DFT code (84 atoms): 71 s on 16 vCPUs (Intel Xeon).", "rev-vdW-DF2 single point on a slab in our DFT code, with a search for lower electronic states, 3 runs (84 to 87 atoms): 55 to 929 s each on 16 vCPUs (AMD EPYC, Intel Xeon).", "r²SCAN+rVV10 single point on a slab in our DFT code, with a search for lower electronic states, 2 runs (84 to 87 atoms): 183 to 331 s each on 16 vCPUs (AMD EPYC, Intel Xeon).", "optB88-vdW single point on a slab in our DFT code, with a search for lower electronic states, 2 runs (84 to 87 atoms): 81 to 171 s each on 16 vCPUs (Intel Xeon).", "RPBE single point on a slab in our DFT code, with a search for lower electronic states, 2 runs (84 to 87 atoms): 117 to 168 s each on 16 vCPUs (AMD EPYC, Intel Xeon).", "searches for saddles and their ends with a learned potential, and not DFT (87 atoms): 23 s on one shared H100.", "rev-vdW-DF2 force constants of an adsorbate by finite differences in our DFT code (87 atoms): 273 s on 16 vCPUs (AMD EPYC)."]}